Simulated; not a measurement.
{"series": "Core levels of the products of the adsorption of CO2 on NHx-ended nitrides", "what_changes": "the nitride", "about": "These values are gathered from the members' own records, and the series may have further members that aren't given here. A pair of members is compared in the methods that have both. The methods disagree on it if two put it in opposite orders, each by more than any stated margin, and it's otherwise too close to tell if one is within that margin. Signs are counted likewise. A percentage is null where the mean size is within the margin. Agreement between methods doesn't show that they're right.", "quantities": [{"quantity": "shift from free CO2's O bonded to C, in eV", "methods_and_checks": ["Plane-wave PAW DFT in VASP 6.6.1, as the difference of total energies with and without a core hole, corrected on a surface for the hole's periodic images. Each functional takes the same structure, which r²SCAN+rVV10 in our DFT code relaxed, mostly from a learned potential's proposal. Each element's binding energies are tied to one measured line, so the functionals' agreement on their size shows little, and it's their changes between members that test them. The runs have a frozen core, and on our test molecules r²SCAN's 2p shifts of Al, Si, P and S were on average 6 to 7% larger than all-electron PySCF's, by up to 0.6 eV, and some metals' were off by as large a share or more. A small shift whose initial- and final-state parts nearly cancel can be off by a larger one. A member with unlike atoms of an element gives the sort that its note names. Unless the quantity names an element, that atom can be of another element from one member to the next, as the one that binds comes first. Outside metals each face has its own zero, its vacuum level, so a change of binding energy between faces includes that of their potentials, and spectra wouldn't show it as it stands. Members can differ in their site and coverage, and their own records have the known errors."], "members": [{"member": "AlN(0001), with NH₂ on three in four of the top Al atoms and NH₃ on the rest", "note": "1s of O in CO2, bonded to C, and to Al of the surface; counted from free CO2's O bonded to C; its own record has a doubt; its sort is unchecked against measurements", "r²SCAN": -5.3, "HSE06": -5.35, "PBEsol": -5.28}, {"member": "TiN(111), with a full layer of NH in the places of the next N", "note": "1s of O in CO2, bonded to C, and to 3 Ti of the surface; counted from free CO2's O bonded to C; its sort is unchecked against measurements", "r²SCAN": -7.36, "RPBE": -7.41, "PBEsol": -7.2}], "agreement": {"margin": 0.1, "all methods": {"on_each_member's_sign": {"agree": 2, "disagree": 0}, "on_each_pair's_order": {"agree": 1, "disagree": 0}}, "PBEsol against r²SCAN": {"on_each_member's_sign": {"agree": 2, "disagree": 0}, "on_each_pair's_order": {"agree": 1, "disagree": 0}, "mean_difference": 0.09, "mean_absolute_difference_as_percent_of_the_mean_size": 1.4, "mean_absolute_difference_in_changes_between_members_as_percent_of_their_mean_size": 6.8}}}, {"quantity": "shift from free CO2's C bonded to 2 O, in eV", "methods_and_checks": ["Plane-wave PAW DFT in VASP 6.6.1, as the difference of total energies with and without a core hole, corrected on a surface for the hole's periodic images. Each functional takes the same structure, which r²SCAN+rVV10 in our DFT code relaxed, mostly from a learned potential's proposal. Each element's binding energies are tied to one measured line, so the functionals' agreement on their size shows little, and it's their changes between members that test them. The runs have a frozen core, and on our test molecules r²SCAN's 2p shifts of Al, Si, P and S were on average 6 to 7% larger than all-electron PySCF's, by up to 0.6 eV, and some metals' were off by as large a share or more. A small shift whose initial- and final-state parts nearly cancel can be off by a larger one. A member with unlike atoms of an element gives the sort that its note names. Unless the quantity names an element, that atom can be of another element from one member to the next, as the one that binds comes first. Outside metals each face has its own zero, its vacuum level, so a change of binding energy between faces includes that of their potentials, and spectra wouldn't show it as it stands. Members can differ in their site and coverage, and their own records have the known errors."], "members": [{"member": "AlN(0001), with NH₂ on three in four of the top Al atoms and NH₃ on the rest", "note": "1s of C in CO2, bonded to 2 O, and to N of the surface; counted from free CO2's C bonded to 2 O; its own record has a doubt; its sort is unchecked against measurements. Its energy was slow to settle, probably as electrons drifted into a level that the hole pulls down, so every functional's value may include some or all of that transfer.", "r²SCAN": -4.17, "HSE06": -4.2, "PBEsol": -4.12}, {"member": "TiN(111), with a full layer of NH in the places of the next N", "note": "1s of C in CO2, bonded to 2 O, and to N of the surface; counted from free CO2's C bonded to 2 O; its sort is unchecked against measurements", "r²SCAN": -7.17, "RPBE": -7.09, "PBEsol": -7.0}], "agreement": {"margin": 0.1, "all methods": {"on_each_member's_sign": {"agree": 2, "disagree": 0}, "on_each_pair's_order": {"agree": 1, "disagree": 0}}, "PBEsol against r²SCAN": {"on_each_member's_sign": {"agree": 2, "disagree": 0}, "on_each_pair's_order": {"agree": 1, "disagree": 0}, "mean_difference": 0.11, "mean_absolute_difference_as_percent_of_the_mean_size": 1.9, "mean_absolute_difference_in_changes_between_members_as_percent_of_their_mean_size": 4.0}}}, {"quantity": "shift from the substrate's own line, of a surface atom that the species has changed, in eV", "methods_and_checks": ["Plane-wave PAW DFT in VASP 6.6.1, as the difference of total energies with and without a core hole, corrected on a surface for the hole's periodic images. Each functional takes the same structure, which r²SCAN+rVV10 in our DFT code relaxed, mostly from a learned potential's proposal. Each element's binding energies are tied to one measured line, so the functionals' agreement on their size shows little, and it's their changes between members that test them. The runs have a frozen core, and on our test molecules r²SCAN's 2p shifts of Al, Si, P and S were on average 6 to 7% larger than all-electron PySCF's, by up to 0.6 eV, and some metals' were off by as large a share or more. A small shift whose initial- and final-state parts nearly cancel can be off by a larger one. A member with unlike atoms of an element gives the sort that its note names. Unless the quantity names an element, that atom can be of another element from one member to the next, as the one that binds comes first. Outside metals each face has its own zero, its vacuum level, so a change of binding energy between faces includes that of their potentials, and spectra wouldn't show it as it stands. Members can differ in their site and coverage, and their own records have the known errors."], "members": [{"member": "AlN(0001), with NH₂ on three in four of the top Al atoms and NH₃ on the rest", "note": "2p3/2 of surface Al bonded to 3 N, and to O of the species; its own record has a doubt; its sort is unchecked against measurements. Its polar slab has a field that, by a PBEsol test of one ending, lowers the top's lines against the substrate's own by roughly 0.55 eV, which can be most of a shift.", "r²SCAN": 0.2, "HSE06": 0.21, "PBEsol": 0.18}, {"member": "TiN(111), with a full layer of NH in the places of the next N", "note": "2p3/2 of surface Ti bonded to 5 N, and to O of the species; its sort is unchecked against measurements", "r²SCAN": 0.15, "RPBE": 0.09, "PBEsol": 0.07}], "agreement": {"margin": 0.1, "all methods": {"on_each_member's_sign": {"agree": 1, "disagree": 0, "too_close_to_tell": 1}, "on_each_pair's_order": {"agree": 0, "disagree": 0, "too_close_to_tell": 1}}, "PBEsol against r²SCAN": {"on_each_member's_sign": {"agree": 1, "disagree": 0, "too_close_to_tell": 1}, "on_each_pair's_order": {"agree": 0, "disagree": 0, "too_close_to_tell": 1}, "mean_difference": -0.05, "mean_absolute_difference_as_percent_of_the_mean_size": 28.6, "mean_absolute_difference_in_changes_between_members_as_percent_of_their_mean_size": null}}}]}